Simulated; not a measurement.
{"formula": "Li4PbNiO6", "space_group": "C2", "property": "Bader charges", "method": {"name": "r²SCAN+U (U = 2.4 eV on Ni), with Bader's analysis of the density", "program": "our DFT code", "known_error": "In our tests on over 100 crystals, our DFT code's and VASP's mean charges of an element differed by 0.01 e in the median, and by about 0.3 e at most, in perchlorates, where our DFT code's match a calculation with all the electrons."}, "notes": ["A Bader charge is not an oxidation state: in a salt it's usually smaller, and in an alloy it also counts how the atoms share the space.", "Our own script averages the atoms' charges, and gives any maximum of the density on a bond between two like atoms of a non-metal or metalloid to those atoms.", "The values leave out spin–orbit coupling.", "The remaining notes are on the crystal's structure and ground state.", "In a compound of low-spin Fe, Co or Ni without moments, the gap in r²SCAN+U can be too wide as well as too narrow."], "structure": {"cell": {"a": 5.163, "b": 9.159, "c": 5.076, "beta": 107.96}, "sites": [["Li", "2a", 0, 0, 0], ["Li", "2a", 0, 0.2773, 0], ["Li", "2a", 0, 0.6135, 0], ["Li", "2b", 0, 0.4675, 0.5], ["Pb", "2b", 0, 0.8016, 0.5], ["Ni", "2b", 0, 0.1314, 0.5], ["O", "4c", 0.2162, 0.276, 0.7323], ["O", "4c", 0.2292, 0.1318, 0.274], ["O", "4c", 0.2185, 0.9855, 0.7326]], "relaxed_in": "r²SCAN+U (U = 2.4 eV on Ni)", "starting_structure": "a calculated one from the Open Quantum Materials Database"}, "values": {"mean_charges_e": {"Li": 0.9, "Pb": 2.08, "Ni": 1.52, "O": -1.2}, "mean_basin_volumes_Å3": {"Li": 3.0, "Pb": 13.4, "Ni": 6.7, "O": 13.6}}, "ground_state": {"method": "r²SCAN+U", "program": "our DFT code", "energy_above_hull_meV_per_atom": 26, "magnetic_order": "none"}, "run_times": {"this_property": ["Our DFT code, r²SCAN+U single point with Bader charges (12 atoms, 320 k-points): 41 s on 4 vCPUs (Intel Xeon)."]}}